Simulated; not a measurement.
{"material": "amorphous Si₃₀Zr₂₇Hf₂₄Al₁₉ oxynitride with 31% N", "family": "amorphous high-κ oxides", "design": {"base": "Zr", "second": "Si", "second_percent": 30, "third": "Hf", "third_percent": 24, "fourth": "Al", "fourth_percent": 19, "nitrogen": 31}, "nominal_atomic_percent": {"Al": 7.17, "Hf": 9.06, "N": 19.3, "O": 42.96, "Si": 11.32, "Zr": 10.19}, "method": "One cell of this glass, which learned potentials quenched from the melt and DFT then relaxed. One cell's values scatter about the glass's. Springs kept the hot anions from pairing. So fast a quench leaves more disorder than a real glass has, and the composition may really crystallise or unmix. VASP then calculated the cells in r²SCAN+rVV10 at one k-point, without spin. A learned potential proposes how the ions follow a strain or a field, and directions in which it slides are pinned. That can leave one cell's modulus a fifth too high. The moduli are Voigt's averages, an upper bound. Neighbours are counted within 1.32 times the cation's usual distance to its three nearest anions, and their means are over the cations. The mean bond length averages each kind of bond's median. The formation energy is from the elements' crystals and molecules, with no correction. The electrons' responses are plain r²SCAN's. The spectrum is of independent electrons on a finer mesh, with the empty bands raised by HSE06's shift. Tauc's line is fitted where α is 30,000 to 200,000 per cm, and no gap is given where it ends well below the cells' lowest transitions. The index is at 633 nm, from ε∞ in a finite field, with that spectrum's dispersion.", "check_against_measurements": {"summary": "Against measurements on dense films and bulk glasses of oxides and oxynitrides, this method's mean error, and its root-mean-square error in a change, were: density 1% low and 5% (45 cases); Young's modulus 18% low and 21% (29 cases); index 1% high and 3% (34 cases); dielectric constant κ 3% low and 37% (76 cases); Tauc gap 13% low and 23% (31 cases, and 1 with no value). Over amorphous materials of all sorts, they were 1% high and 2% for 50 bond lengths, and 1% high and 13% for 53 coordination numbers. No formation energy or thermal conductivity was compared.", "properties": {"density": {"bar": "met", "least_change_taken_as_resolved": "12%"}, "Young's modulus": {"bar": "missed, with an error in a change of 21% (23% among films), against a bar of 11% and 64% for predicting no change", "least_change_taken_as_resolved": "26%"}, "refractive index": {"bar": "missed, with an error in a change of 4.1% among films, against a bar of 3.5% and 19% for predicting no change", "least_change_taken_as_resolved": "7%"}, "dielectric constant κ": {"bar": "missed, with an error in a change of 37% (45% among films), against a bar of 15% and 90% for predicting no change", "least_change_taken_as_resolved": "57%"}, "Tauc gap": {"bar": "missed, with an error in a change of 23%, against a bar of 9% and 39% for predicting no change", "least_change_taken_as_resolved": "26%"}, "mean bond length": {"bar": "missed, with an error in a change of 2.7% among films, against a bar of 2% and 22% for predicting no change", "least_change_taken_as_resolved": "4%"}, "mean coordination number": {"bar": "missed, with an error in a change of 13% (15% among films), against a bar of 10% and 69% for predicting no change", "least_change_taken_as_resolved": "17%"}}}, "atoms_in_the_cell": {"Al": 7, "Hf": 9, "N": 19, "O": 42, "Si": 11, "Zr": 10}, "density_g_per_cm3": 5.622, "youngs_modulus_gpa": 157.008, "mean_coordination": 5.216, "mean_bond_length_angstrom": 1.998, "formation_energy_ev_per_atom": -2.737, "static_dielectric_constant": 17.306, "refractive_index": 2.128, "tauc_gap_ev": 3.821, "bulk_modulus_gpa": 143.964, "shear_modulus_gpa": 59.553, "electronic_dielectric_constant": 4.346, "hse06_gap_between_levels_at_gamma_ev": 3.594, "failures": [], "structure_from_the_learned_potential": {"cubic_cell_side_angstrom": 10.547, "positions_angstrom": {"Al": [[5.789, 6.23, 1.545], [2.114, 9.845, 1.856], [10.368, 3.265, 2.937], [3.325, 9.986, 9.731], [8.267, 8.409, 0.868], [3.253, 9.124, 5.742], [2.246, 6.399, 4.912]], "Hf": [[5.761, 6.195, 4.905], [3.686, 3.5, 5.078], [3.169, 2.687, 9.176], [8.938, 9.833, 8.276], [5.27, 7.494, 8.579], [8.149, 6.209, 6.961], [6.32, 1.01, 8.903], [0.543, 7.124, 2.573], [0.373, 4.801, 0.362]], "N": [[5.747, 3.976, 5.254], [4.69, 1.59, 4.685], [5.298, 7.08, 3.074], [9.717, 1.233, 6.624], [0.204, 6.695, 4.688], [0.867, 9.208, 3.0], [1.257, 6.799, 0.633], [3.931, 9.339, 4.108], [5.148, 2.881, 9.204], [5.02, 10.423, 10.076], [6.698, 1.601, 0.612], [2.6, 0.921, 2.903], [10.044, 5.024, 6.991], [0.554, 9.582, 7.792], [0.01, 1.589, 3.893], [9.374, 8.798, 9.974], [6.868, 9.584, 7.953], [7.747, 1.902, 4.66], [8.422, 1.183, 9.075]], "O": [[6.952, 4.56, 10.287], [7.538, 6.738, 0.965], [9.414, 5.697, 9.999], [6.788, 7.832, 5.761], [7.729, 4.123, 7.673], [2.562, 7.024, 3.289], [3.221, 8.304, 9.222], [3.523, 2.431, 0.734], [3.458, 8.706, 1.596], [6.955, 9.438, 1.202], [9.849, 3.156, 10.071], [5.965, 6.023, 7.075], [9.184, 7.99, 6.907], [4.626, 8.877, 6.834], [3.085, 3.563, 3.16], [2.843, 0.788, 8.556], [8.768, 3.084, 2.188], [7.798, 5.618, 5.007], [9.21, 8.225, 2.389], [0.051, 5.068, 2.306], [3.826, 5.701, 5.256], [1.778, 10.013, 0.129], [3.458, 3.612, 7.254], [7.367, 6.795, 8.869], [9.371, 0.211, 1.77], [6.395, 4.554, 2.39], [1.058, 2.878, 1.614], [1.22, 6.618, 8.498], [9.73, 4.029, 4.44], [5.216, 7.2, 10.53], [2.122, 4.43, 9.801], [2.163, 7.802, 6.005], [1.594, 4.766, 5.494], [1.695, 10.27, 5.422], [6.152, 1.861, 6.991], [2.118, 2.053, 5.484], [1.014, 2.821, 8.071], [5.123, 0.402, 2.294], [4.361, 5.128, 0.949], [6.436, 10.348, 5.344], [9.323, 9.976, 4.516], [3.997, 5.904, 8.539]], "Si": [[1.533, 1.047, 4.319], [4.23, 0.391, 3.603], [5.917, 0.061, 0.946], [9.257, 1.144, 4.96], [2.585, 2.511, 2.06], [7.84, 5.886, 10.143], [6.252, 1.433, 5.388], [3.929, 8.021, 2.994], [6.257, 9.201, 6.434], [10.47, 5.14, 5.354], [9.816, 9.71, 2.904]], "Zr": [[7.571, 3.859, 3.905], [0.178, 8.563, 5.784], [9.328, 2.889, 8.062], [5.671, 4.017, 7.454], [3.208, 6.386, 10.358], [5.591, 3.426, 0.696], [0.789, 8.338, 9.567], [1.203, 0.925, 7.186], [1.586, 4.921, 7.686], [8.75, 1.726, 0.62]]}}, "structure_relaxed_by_dft": {"cubic_cell_side_angstrom": 10.531, "positions_angstrom": {"Al": [[5.786, 6.234, 1.529], [2.101, 9.83, 1.854], [10.345, 3.24, 2.927], [3.316, 9.961, 9.709], [8.265, 8.413, 0.873], [3.241, 9.097, 5.747], [2.239, 6.385, 4.903]], "Hf": [[5.763, 6.19, 4.876], [3.664, 3.509, 5.079], [3.164, 2.665, 9.174], [8.93, 9.811, 8.253], [5.283, 7.497, 8.553], [8.134, 6.209, 6.941], [6.301, 1.015, 8.892], [0.537, 7.097, 2.563], [0.37, 4.773, 0.363]], "N": [[5.745, 3.98, 5.243], [4.674, 1.609, 4.685], [5.286, 7.081, 3.057], [9.704, 1.236, 6.628], [0.21, 6.668, 4.688], [0.866, 9.197, 3.017], [1.255, 6.78, 0.634], [3.913, 9.329, 4.108], [5.139, 2.893, 9.201], [4.989, 10.436, 10.073], [6.686, 1.608, 0.611], [2.595, 0.923, 2.893], [10.036, 4.996, 6.976], [0.556, 9.55, 7.772], [0.0, 1.567, 3.888], [9.366, 8.783, 9.955], [6.849, 9.561, 7.944], [7.737, 1.905, 4.677], [8.4, 1.177, 9.053]], "O": [[6.929, 4.573, 10.281], [7.535, 6.746, 0.963], [9.405, 5.686, 9.968], [6.792, 7.832, 5.727], [7.706, 4.136, 7.674], [2.547, 7.024, 3.284], [3.232, 8.278, 9.201], [3.512, 2.431, 0.735], [3.443, 8.698, 1.587], [6.949, 9.44, 1.18], [9.822, 3.155, 10.049], [5.967, 6.04, 7.035], [9.169, 7.979, 6.893], [4.623, 8.857, 6.821], [3.062, 3.576, 3.157], [2.845, 0.769, 8.525], [8.747, 3.064, 2.182], [7.807, 5.616, 4.992], [9.199, 8.206, 2.398], [0.044, 5.058, 2.305], [3.829, 5.706, 5.238], [1.77, 10.008, 0.126], [3.446, 3.59, 7.24], [7.35, 6.794, 8.849], [9.354, 0.196, 1.772], [6.391, 4.575, 2.395], [1.049, 2.872, 1.604], [1.263, 6.586, 8.504], [9.723, 3.999, 4.433], [5.212, 7.188, 10.507], [2.118, 4.413, 9.779], [2.16, 7.774, 6.008], [1.608, 4.74, 5.473], [1.689, 10.239, 5.421], [6.118, 1.873, 6.996], [2.108, 2.037, 5.466], [1.012, 2.805, 8.073], [5.131, 0.414, 2.311], [4.346, 5.126, 0.957], [6.409, 10.353, 5.335], [9.304, 9.955, 4.53], [4.043, 5.862, 8.521]], "Si": [[1.524, 1.026, 4.303], [4.228, 0.396, 3.613], [5.902, 0.078, 0.949], [9.238, 1.14, 4.974], [2.577, 2.511, 2.062], [7.832, 5.891, 10.125], [6.233, 1.457, 5.388], [3.919, 8.019, 2.986], [6.257, 9.195, 6.412], [10.464, 5.11, 5.345], [9.798, 9.692, 2.915]], "Zr": [[7.569, 3.855, 3.905], [0.183, 8.537, 5.764], [9.303, 2.895, 8.04], [5.642, 4.049, 7.468], [3.213, 6.368, 10.327], [5.582, 3.427, 0.711], [0.794, 8.31, 9.548], [1.212, 0.924, 7.17], [1.591, 4.886, 7.669], [8.737, 1.705, 0.61]]}}, "run_times": ["melt and quench on the learned potential PET-MAD-S 1.6 (with VASP's single points, to correct its pressure), 6 runs (98 to 101 atoms): 2,999 to 8,252 s each on 4 vCPUs (AMD EPYC, Intel Xeon).", "r²SCAN+rVV10 relaxation in VASP, 6 runs (98 to 101 atoms): 181 to 472 s each on 16 vCPUs (AMD EPYC).", "r²SCAN response to a field in VASP, 4 runs (98 atoms): 847 to 1,622 s each on 16 vCPUs (AMD EPYC, Intel Xeon).", "r²SCAN+rVV10 force constants in VASP, 4 runs (98 atoms): 415 to 715 s each on 16 vCPUs (AMD EPYC, Intel Xeon).", "r²SCAN+rVV10 elastic constants in VASP, 6 runs (98 to 101 atoms): 591 to 1,223 s each on 16 vCPUs (AMD EPYC, Intel Xeon).", "HSE06 levels in VASP, 4 runs (98 atoms): 132 to 203 s each on 16 vCPUs (AMD EPYC, Intel Xeon).", "r²SCAN optical spectrum in VASP, 4 runs (98 atoms): 418 to 948 s each on 16 vCPUs (AMD EPYC, Intel Xeon)."]}